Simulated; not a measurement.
{"formula": "Ca5ZnGa2", "space_group": "I4/mcm", "property": "plasma frequency and Fermi velocity", "method": {"name": "r²SCAN", "program": "The DFT code and BoltzTraP2 26.3.1", "known_error": "In our tests on 28 metals, its plasma frequencies missed the measured ones by 13% in the median and were mostly too high, most of all in the magnets Fe and FeSn, at 1.7 and 2.6 times the measured."}, "notes": ["BoltzTraP2 interpolated the bands from 851 irreducible k-points. The sums over the Fermi surface are at 300 K, without spin–orbit coupling. The plasma frequency is Drude's, unscreened. All electrons are taken to have one mean free path λ, which isn't calculated. Correlations that make electrons heavier are left out.", "These are the figures of the magnetic order that is given, and can change much with that order.", "The remaining notes are on the crystal's structure and ground state.", "r²SCAN can give a metal moments that are too large, or that the real one lacks, and can choose the wrong order."], "structure": {"cell": {"a": 7.981, "c": 14.813}, "sites": [["Ca", "4c", 0, 0, 0], ["Ca", "16l", 0.1743, 0.6743, 0.1418], ["Zn", "4a", 0, 0, 0.25], ["Ga", "8h", 0.3877, 0.8877, 0]], "relaxed_in": "r²SCAN", "starting_structure": "a calculated one from the Alexandria database"}, "values": {"plasma_frequency_eV": 2.32, "rms_fermi_velocity_1e5_m_per_s": 3.11, "resistivity_times_mean_free_path_1e-16_ohm_m2": 30.3, "lowest_plasma_frequency_eV": 2.14, "highest_plasma_frequency_eV": 2.66, "resistivity_times_mean_free_path_along_best_axis_1e-16_ohm_m2": 25.1, "resistivity_times_mean_free_path_along_worst_axis_1e-16_ohm_m2": 33.8, "spin_polarisation_of_current_percent": -6}, "ground_state": {"method": "r²SCAN", "program": "dft", "energy_above_hull_meV_per_atom": 29, "magnetic_order": "ferromagnetic"}, "notes_on_the_results": {"notes": ["The plasma frequency is 2.14 eV in the ab plane and 2.66 along c, with a root mean square of 2.32.", "The resistivity times λ is 33.8 × 10⁻¹⁶ Ω m² in the ab plane and 25.1 along c, with a harmonic mean of 30.3.", "The mean plasma frequency is 1.59 eV for the majority spin and 1.69 eV for the minority spin, which add in squares. In these sums the two spins have 0.30 and 0.33 states per eV and atom, with root-mean-square velocities of 3.10 and 3.11 × 10⁵ m/s. With one relaxation time, the current's spin polarisation is 6%, in favour of the minority spin."]}, "run_times": {"this_property": ["r²SCAN single point with band energies, 9 runs (16 atoms, 256 k-points, spin-polarised): from 45 s (bands at 27 k-points) to 3.9 min (bands at 320 k-points) on 16 vCPUs, summing to 21 min.", "BoltzTraP2, band interpolation and Boltzmann transport, 5 runs (16 atoms, 19 bands): from 5 s (27 irreducible k-points) to 14 s (851 irreducible k-points) on 4 vCPUs (AMD EPYC), summing to 37 s.", "Together these used 5.7 vCPU-hours."]}}